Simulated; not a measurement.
{"formula": "CsHg2F5", "space_group": "Immm", "property": "band gap", "method": {"name": "HSE06, without phonons or spin–orbit coupling, but for the values that name the coupling", "program": "dft", "known_error": "In our tests on 150 semiconductors to which it gave 1 to 4 eV, HSE06 missed the measured gap by 0.3 eV on average, and was up to about 1 eV too narrow in ionic ones."}, "notes": ["The change that spin–orbit coupling makes to the gap is from HSE06 made self-consistent with it.", "In our tests on 16 gaps under 4 eV, HSE06 with the coupling was 0.2 eV narrower than measured on average, and it can be 1 eV narrower in an ionic crystal.", "Coordinates of k are in the reciprocal axes of the conventional cell."], "values": {"band_gap_eV": 3.25, "gap_type": "indirect", "valence_top_at": "zone-boundary point k = (0, 0, 1)", "conduction_bottom_at": "Γ", "least_direct_gap_eV": 3.74, "least_direct_gap_at": "Γ", "band_gap_with_spin_orbit_eV": 3.11, "least_direct_gap_with_spin_orbit_eV": 3.57}, "structure": {"cell": {"a": 3.733, "b": 5.961, "c": 12.148}, "sites": [["Cs", "2a", 0, 0, 0], ["Hg", "4j", 0.5, 0, 0.3139], ["F", "2d", 0.5, 0, 0.5], ["F", "8l", 0, 0.2528, 0.3363]], "relaxed_in": "r²SCAN", "starting_structure": "a calculated one from the Alexandria database"}, "ground_state": {"method": "r²SCAN", "program": "dft", "energy_above_hull_meV_per_atom": 26, "band_gap_eV": 2.01, "band_gap_with_spin_orbit_eV": 1.85, "magnetic_order": "none"}, "run_times": {"this_property": ["HSE06 single point with band energies (8 atoms, 72 k-points, bands at 1 k-point): 8 s on 16 vCPUs (AMD EPYC).", "HSE06 single point (8 atoms, 36 k-points): 6 s on 16 vCPUs (Intel Xeon).", "HSE06+SOC single point (8 atoms, 36 k-points): 20 s on 16 vCPUs (AMD EPYC).", "Together these used 9.1 vCPU-minutes."]}}